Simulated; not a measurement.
{"formula": "Sr2EuSbBr3", "space_group": "P4/mmm", "property": "altermagnetism and spin splitting", "method": {"name": "r²SCAN+rVV10", "program": "dft", "known_error": "Its classing of a given order agreed with a second analysis for all 137 antiferromagnets in our tests, so it is as sure as the calculated order and structure."}, "notes": ["These values belong to the calculated collinear order, which may well not be the real one, and another order would have others.", "In the calculated order, spins are opposed in all of the Eu–Eu pairs at 6.33 Å and in none at 6.36 Å. The real crystal's pattern can be another.", "The values leave out spin–orbit coupling.", "The remaining notes are on the crystal's structure and ground state.", "r²SCAN can make the volume of a compound of divalent Eu 5% too small.", "r²SCAN puts europium's filled 4f states too high, so the real gap may be much wider than r²SCAN's.", "With spin–orbit coupling a gap in r²SCAN+rVV10 is usually too narrow, so it needn't be nearer the real one than the gap without.", "r²SCAN+rVV10 can choose the wrong magnetic order, or give one to a crystal that really has none."], "structure": {"cell": {"a": 6.363, "c": 6.333}, "sites": [["Sr", "2e", 0, 0.5, 0.5], ["Eu", "1a", 0, 0, 0], ["Sb", "1b", 0, 0, 0.5], ["Br", "1d", 0.5, 0.5, 0.5], ["Br", "2f", 0, 0.5, 0]], "relaxed_in": "r²SCAN+rVV10", "starting_structure": "a calculated one from the Open Quantum Materials Database"}, "values": {"is_altermagnet": false, "largest_spin_moment_within_a_sphere_μB": 6.92}, "ground_state": {"method": "r²SCAN+rVV10", "program": "dft", "energy_above_hull_meV_per_atom": 42, "magnetic_order": "antiferromagnetic"}, "notes_on_the_results": {"notes": ["It isn't an altermagnet, since a translation takes one spin's atoms to the other's, which makes the two spins' bands the same at every k-point. None of the orders that were searched is one."]}}